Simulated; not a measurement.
{"formula": "Ti6Co5Pd", "space_group": "Immm", "property": "magnetocrystalline anisotropy and orbital moments", "method": {"name": "r²SCAN with spin–orbit coupling, in the projected form, by second variation, summed by tetrahedra", "program": "dft", "known_error": "On 20 ferromagnetic metals in our tests, given their measured structures and orders, it had the measured easy direction for 16 and the anisotropy constant within a factor of two for 10, but another order can reverse its sign. r²SCAN has no unique form for spins that can tilt. On 60 random magnets with small cells, in the DFT code but with smearing, older PAW data and coarser k-meshes, the spin–orbit part in its multicollinear form, which we trust less, differed from the projected form's by a median of 21%, and had the other sign for 6. In the projected form, second variation came within 10% of self-consistent runs for 56 of the 58 of those that had both."}, "notes": ["The anisotropy is for 0 K, and includes the dipolar energy. We haven't tested the orbital moments against measurements.", "An element's sites are numbered as they come in the structure.", "The remaining notes are on the crystal's structure and ground state.", "r²SCAN puts the magnetic metals Cr, Fe and Co too low in energy beside many of their compounds, so one that has been made can seem unstable, most of all where that element is among its competing phases.", "r²SCAN can give a metal moments that are too large, or that the real one lacks, and can choose the wrong order."], "caution": "Some of these results are doubtful; see the notes after them.", "values": {"anisotropy_constant_MJ_per_m3": 0.01, "anisotropy_energy_meV_per_magnetic_atom": 0.0021, "easy_axis": "c", "hard_axis": "a", "direction_is_clear_of_the_k_point_error": false, "spin_magnetisation_T": 0.37, "orbital_moments_μB": {"spins along c": {"Ti1": -0.009, "Ti2": -0.011, "Co1": 0.046, "Co2": 0.045, "Co3": 0.045, "Pd": 0.006}, "spins along b": {"Ti1": -0.013, "Ti2": -0.011, "Co1": 0.044, "Co2": 0.046, "Co3": 0.046, "Pd": 0.009}}}, "structure": {"cell": {"a": 4.272, "b": 6.058, "c": 12.796}, "sites": [["Ti", "4g", 0, 0.2379, 0], ["Ti", "8l", 0, 0.2557, 0.329], ["Co", "2b", 0, 0.5, 0.5], ["Co", "4i", 0, 0, 0.1661], ["Co", "4j", 0.5, 0, 0.3351], ["Pd", "2c", 0.5, 0.5, 0]], "relaxed_in": "r²SCAN", "starting_structure": "a calculated one from the Alexandria database"}, "ground_state": {"method": "r²SCAN", "program": "dft", "energy_above_hull_meV_per_atom": 37, "magnetic_order": "ferromagnetic"}, "notes_on_the_results": {"notes": ["Spin–orbit coupling is added to the collinear state by second variation. In r²SCAN the spin moments within atomic spheres are Ti1 −0.21, Ti2 −0.20, Co1 1.49, Co2 1.51, Co3 1.51, Pd 0.09 μB.", "The easiest direction comes out as c. Spins along b cost 0.0021 meV per magnetic atom more, and along a, the hardest, 0.0067. The barrier between the first two is K = 0.0102 MJ/m³, to within about 0.0086 from the k-points and how they are summed. K is too near its error, so which direction is easier isn't settled.", "In meV per magnetic atom, the energy along b less that along c is made of +0.0020 from spin–orbit coupling in second variation with smearing, +0.0004 from removing the smearing and −0.0003 from the dipolar fields between the atoms (without a sample's shape). Half the change in each element's spin–orbit energy is Ti −0.0030, Co −0.0036, Pd +0.0084. That splits what two elements cause together equally between them, and would add up to the first part if second order were exact.", "Orbital moments are means over a site's atoms, projected on orthogonalised (Löwdin) atomic orbitals, in second variation, and positive where parallel to the atom's spin.", "The anisotropy field 2|K|/M would be 0.070 T and the hardness 0.31, but no field, magnetic hardness or energy product is given as a value, since K's sign isn't settled.", "The elements' parts nearly cancel, so second variation may be far off a self-consistent result.", "The dipolar part is summed over the spin density of the run without spin–orbit coupling. It leaves out each atom's field on itself, taking an atom to be all the points that lie nearest to it.", "In its projected form, r²SCAN sees the spin density only along the direction that is being tested, so a tilt of the spins away from that direction has no exchange field.", "The finest k-mesh has 1,944 points. The directions' energies are summed on it by tetrahedra, which have no smearing but converge more slowly with the k-mesh. The density, the spin and orbital moments and the elements' shares have a Gaussian smearing of 0.1 eV. The PAW data and the cutoff, of 561 eV, are the defaults of the DFT code."]}, "run_times": {"this_property": ["r²SCAN single point (12 atoms, 243 k-points, spin-polarised): 50 s on 4 vCPUs (Intel Xeon).", "NumPy and SciPy, dipolar sum over the spin density: 9 s on 4 vCPUs (Intel Xeon).", "r²SCAN single point with force-theorem magnetic anisotropy, continued from the converged state (12 atoms, 243 k-points, 1,944-point k-mesh for the non-self-consistent bands, spin-polarised): 7.4 min on 4 vCPUs (Intel Xeon).", "Together these used 34 vCPU-minutes."]}}